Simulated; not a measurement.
{"formula": "Y5Rh2Te", "space_group": "I4/mcm", "property": "orbital make-up of the electronic states", "method": {"name": "r²SCAN, with Löwdin's projections of the states", "program": "our DFT code", "known_error": "In our tests on 61 crystals, our DFT code and VASP agreed within 0.05 eV on a centre and 1 point on a share nine times in ten, but another choice of orbitals often changes a share by 10 to 60% of itself, and typically moves a centre by 0.1 eV, or by 0.3 for an early metal's d and 0.7 for a metal's p."}, "notes": ["Our DFT code projects the states on free atoms' orbitals, made orthogonal by Löwdin's method, and our own script averages over energy, so counts and shares are approximate.", "A shell's centre is the mean energy of the middle 80% of its filled states, over all its element's atoms, and its marks are the means around their 10% and 90% points. Its count includes its share of the bonds, so a formally empty shell has one too.", "Energies are from the Fermi level, and states are counted down to −12 eV, or −17 for Y 4d, Te 5s and Te 5p. A shell may have gaps between its marks, so its centre is a mean and needn't be a level. Weight in a distant band can pull a mark far out, and the centre too.", "Densities of states are of both spins, and are converged to about 5%, except beside narrow peaks and in dips. Those at the Fermi level are averaged over about 0.1 eV, so beside a steep edge they take in its tail.", "The rest of the states lies in shells that aren't named, such as most elements' outer s, or in no orbital, as between the atoms. Most metals' empty p shells aren't projected on, so their neighbours' counts and shares take in part of that weight.", "The d shell of Y is wide enough to take in part of the neighbours' states, so its weight in the filled states and at the Fermi level can be too high.", "These states are calculated without spin–orbit coupling, which would split Te 5p."], "structure": {"cell": {"a": 7.697, "c": 13.713}, "sites": [["Y", "4c", 0, 0, 0], ["Y", "16l", 0.1544, 0.6544, 0.1359], ["Rh", "8h", 0.3569, 0.8569, 0], ["Te", "4a", 0, 0, 0.25]], "relaxed_in": "r²SCAN", "starting_structure": "a calculated one from the Alexandria database"}, "values": {"filled_shells": {"Y 4d": {"electrons_per_atom": 2.0, "centre_eV": -1.93, "lower_mark_eV": -4.3, "upper_mark_eV": -0.2}, "Rh 4d": {"electrons_per_atom": 8.4, "centre_eV": -2.51, "lower_mark_eV": -3.2, "upper_mark_eV": -1.6}, "Te 5s": {"electrons_per_atom": 1.6, "centre_eV": -12.57, "lower_mark_eV": -12.6, "upper_mark_eV": -11.3}, "Te 5p": {"electrons_per_atom": 4.5, "centre_eV": -4.42, "lower_mark_eV": -5.1, "upper_mark_eV": -2.3}}, "states_at_the_fermi_level_per_eV_per_atom": 0.9, "mean_states_per_eV_per_atom_in_ranges_from_the_fermi_level": {"−1.5 to 0 eV": 0.61, "−0.3 to 0 eV": 0.88, "0 to 0.3 eV": 0.56, "0 to 1.5 eV": 0.96}, "shares_at_the_fermi_level_percent": {"Y 4d": 68, "Rh 4d": 12, "Te 5p": 2, "the rest": 19}, "states_at_the_fermi_level_per_eV_per_atom_of_its_element": {"Y 4d": 0.98, "Rh 4d": 0.42, "Te 5s": 0.011, "Te 5p": 0.11}}, "ground_state": {"method": "r²SCAN", "program": "our DFT code", "energy_above_hull_meV_per_atom": 36, "magnetic_order": "none", "kind_of_order_is_decided_in_this_method": false}, "notes_on_the_results": {"notes": ["Within 1.5 eV of the Fermi level the density of states, per eV and atom and averaged over about 0.1 eV, is highest (1.70) at +0.85 eV. Within 1.5 eV of the Fermi level it is lowest (0.21) at −1.30 eV."]}, "run_times": {"this_property": ["Our DFT code, r²SCAN single point with density of states (16 atoms, 6×6×6 k-mesh, 10×10×10 k-mesh for the density of states): 34 s on 16 vCPUs (AMD EPYC)."]}}